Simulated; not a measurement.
{"formula": "ZrSi2", "space_group": "Cmcm", "property": "relaxed structure and ground state", "method": {"name": "revPBE", "program": "dft", "in_general": "The crystal is relaxed with density functional theory in a plane-wave PAW code, using revPBE, a GGA functional, with spin. DFT starts from a learned potential's guess (PET-MAD or PET-OMat) where that lies near the starting structure, and from the starting structure too where the guess goes far. A few collinear magnetic orders are tried wherever a moment survives, and the relaxation keeps the starting symmetry unless such an order lowers it. All this is at 0 K, for perfectly ordered crystals, without zero-point energy, spin–orbit coupling, a Hubbard U or long-range dispersion forces."}, "values": {"volume_Å3_per_atom": 17.0, "density_g_per_cm3": 4.8, "formation_energy_eV_per_atom": -0.639, "band_gap_eV": 0.0, "magnetic_order": "none"}, "structure": {"cell": {"a": 3.717, "b": 14.87, "c": 3.692}, "sites": [["Zr", "4c", 0, 0.1056, 0.25], ["Si", "4c", 0, 0.447, 0.25], ["Si", "4c", 0, 0.7497, 0.25]], "relaxed_in": "revPBE", "starting_structure": "a measured one from the Crystallography Open Database", "before_relaxation": {"space_group": "Cmcm", "cell": {"a": 3.706, "b": 14.735, "c": 3.672}, "sites": [["Zr", "4c", 0, 0.1054, 0.25], ["Si", "4c", 0, 0.4478, 0.25], ["Si", "4c", 0, 0.7504, 0.25]]}}, "measured": ["Measured at an unlisted temperature: a = 3.706 Å, b = 14.735 Å and c = 3.672 Å (Zatorska et al., Journal of Alloys and Compounds 346, 154, 2002; COD 1532424). The relaxed volume is 1.8% larger. In the measured cell, the relaxed fractional coordinates put every atom within 0.02 Å of its measured place."], "notes_on_the_results": {"notes": ["Relaxed ZrSi₂: space group Cmcm, 6 atoms in the primitive cell, 17.00 Å³ per atom, 4.80 g/cm³", "Neighbours: Zr has 10 Si at 2.73 to 3.00 Å and 6 Zr (2 at 3.64, 2 at 3.69 and 2 at 3.72 Å). Si1 has 2 Si at 2.43 Å (99° apart) and 6 Zr (4 at 2.73 and 2 at 3.00 Å). Si2 has 4 Si at 2.62 Å and 4 Zr (2 at 2.83 and 2 at 2.84 Å).", "Formation energy: −0.639 eV per atom, from hcp Zr (space group P6_3/mmc) and Si (space group Fd-3m).", "Magnetism: no moments. No lower state came from starting with parallel spins.", "Band gap (revPBE): none, so it is a metal. Its electrons could fill whole bands, but these overlap the next by at least 0.90 eV. The density of states at the Fermi level, averaged over about 0.1 eV, is 0.24 per eV per atom."]}, "run_times": {"this_calculation": ["revPBE single point, 5 runs (6 atoms): from 3 s (100 k-points, spin-polarised) to 11 s (320 k-points, spin-polarised, light settings) on 4 vCPUs, summing to 28 s.", "revPBE relaxation (6 atoms, 384 k-points, 7 steps): 13 s on 4 vCPUs (AMD EPYC).", "revPBE relaxation (6 atoms, 896 k-points, 4 steps): 11 s on 16 vCPUs (Intel Xeon).", "revPBE single point with band energies (6 atoms, 448 k-points, bands at 351 k-points): 9 s on 4 vCPUs (AMD EPYC).", "Together these used 6.3 vCPU-minutes."]}}